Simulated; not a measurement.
{"fragment": "Cu(CH3N(CH3)CH2C(CH3)O)", "formula": "CuC5H11NO", "face": "θ-CuAl₂(101)", "about": "Part of a network of reactions for the thermal atomic layer deposition of CuAl2 on itself. The slab was cut from the crystal at rev-vdW-DF2's lattice (a = 6.044, c = 4.870 Å), and is 6.3 Å thick, with its lowest 42% of atoms held and Al and Cu outermost. In rev-vdW-DF2 its surface energy is 20% above that of the lowest face that was tried, (001), at chemical potentials midway between those of the film's equilibria with its two neighbouring solids. In rev-vdW-DF2's tests of this slab with Cl, CO and an adatom, a finer k-mesh than the energies' moved an energy of adsorption by up to 0.03 eV (2.5%), a wider cell (where the site was the same) by 0.01 eV (1.1%), and more held layers by 0.11 eV (10.4%), where the percentages are of those energies' mean size. By rev-vdW-DF2's static energies this ending would take up more Al even at the film's Al-poor limit, so a lone fragment here binds to a face that would probably be partly covered. The film is taken to be this form of the crystal, though it may grow in another, or be amorphous.", "method": "Plane-wave PAW DFT. rev-vdW-DF2 made the structures and vibrations, from starts that learned potentials proposed, and r²SCAN+rVV10, optB88-vdW and RPBE are single points on those structures. optB88-vdW is close kin to rev-vdW-DF2, so their agreement shows little, and RPBE has no dispersion, so it binds large fragments too weakly. A star marks what is adsorbed. Each fragment is alone in its cell on a clean face, where a film that grows is crowded and rough. Energies are electronic, with no zero-point energy unless they say so. The slab is Al48Cu24, with its lowest 30 atoms held, in a cell of 1.41 nm² by 25 Å, with a dipole correction. Its k-mesh is 2×2 shifted for structures and 3×3 shifted for energies, which are extrapolated from a Gaussian smearing of 0.2 eV. Each energy had a search for lower electronic states. rev-vdW-DF2's also tested for a magnet, and the other methods have spin only where it found one. Free molecules and solids were relaxed in rev-vdW-DF2 too, in cells and meshes of their own, and each method has one cutoff for them and the slab. Atoms count as bonded within 1.22 times the sum of their covalent radii plus 0.1 Å, and hollows of different stacking aren't told apart. Wavenumbers are with the slab held still, so by the reduced mass the stretch of a bond to one of its atoms is too low, by up to about half where that atom is much the lighter.", "search": "The learned potential PET-MAD relaxed 112 starts, which were made by docking it at random sites. It then tried 96 changes to the lowest. Another learned potential relaxed 144 more starts. DFT relaxed 5 of the proposed structures.", "known_errors": ["Against 9 binding energies of H, O and small molecules on Ru, Rh and Ir, derived from measurements, the mean absolute error was 0.33 eV (29% of the mean size) in rev-vdW-DF2, 0.49 (43%) in r²SCAN+rVV10, 0.33 (29%) in optB88-vdW and 0.29 (25%) in RPBE. In rev-vdW-DF2, all of them were too strong. RPBE's error is mostly that of NH₃ and two alkanes, which it binds too weakly or not at all. In rev-vdW-DF2, 7 differences between them of over 0.2 eV (0.61 on average) were 25% off, and 100% had the right sign. So rev-vdW-DF2 missed our pass mark (0.2 eV and 25%, with differences under 50% off and 85% right in sign). Trends between faces are barely tested. No measured case had a halogen, a precursor or a large ligand, or was on Mo or a compound.", "In all 26 whole reactions that were checked against tabulated enthalpies (of metal halides, carbonyls and RuO₄), all four methods put the way from the gaseous precursor to the film too far uphill, by a mean 1.6 to 1.9 eV a molecule (47% to 57% of the mean size). Their spread doesn't show this error, and how it's shared among the steps is unknown.", "A random 75 early fragments were searched again, about three times as hard and from another seed. In rev-vdW-DF2 that found a state over 0.1 eV lower (3% of a mean formation energy) in 6 of them, by at most 0.8 eV. The larger ones among them had had about 50 to 65 starts on PET-MAD, where later ones have 112."], "formation_energy_eV": {"reaction": "Cu(solid) + 5 CH4(g) + H2O(g) + NH3(g) → Cu(CH3N(CH3)CH2C(CH3)O)* + 7 H2(g)", "rev-vdW-DF2": 3.6, "r²SCAN+rVV10": 4.06, "optB88-vdW": 3.41, "RPBE": 6.0, "range": "2.59 eV, 61% of their mean size (0.65 eV without RPBE)", "signs": "agree"}, "in_rev-vdW-DF2": {"bonded": "Cu to 5 Al and 1 Cu; C to 1 Al; O to 1 Al and 1 Cu", "bonds_to_the_slab_Å": {"Cu1–Al(s)": [2.42, 2.55, 2.6, 2.7, 2.99], "Cu1–Cu(s)": [2.56], "C6–Al(s)": [2.06], "O7–Al(s)": [1.85], "O7–Cu(s)": [2.19]}, "own_bonds_Å": {"C2–C6": 1.53, "C6–O7": 1.46, "C6–C8": 1.53, "Cu1–N11": 2.09, "C8–N11": 1.5, "N11–C12": 1.49, "N11–C16": 1.49}, "bader_charge_e": -2.07, "bader_charges_e": {"Cu1": -0.71, "C2": -0.0, "C6": -0.11, "O7": -1.27, "C8": 0.28, "N11": -0.93, "C12": 0.29, "C16": 0.28}, "work_function_eV": {"clean": 4.6, "with_it": 3.84}, "d_band_centre_of_the_bonded_atoms_when_clean_eV": -3.3, "largest_move_of_a_slab_atom_Å": 0.44, "poses_and_their_eV_above_it_on_the_structures_mesh": [["Cu to 5 Al and 1 Cu; C to 1 Al; O to 1 Al and 1 Cu", 0.0], ["Cu to 5 Al and 1 Cu; C to 1 Al; O to 1 Al", 0.06], ["Cu to 5 Al and 1 Cu; C to 1 Cu; O to 1 Al", 0.06], ["Cu to 5 Al and 1 Cu; C to 1 Al and 1 Cu; O to 1 Al", 0.25], ["Cu to 5 Al and 1 Cu; C to 1 Cu; O to 1 Al; N to 1 Al", 0.38]], "structure_Å": "Cu1 0.00 0.00 0.41; C2 2.81 3.28 2.32; H3 3.42 3.00 3.20; H4 3.46 3.83 1.63; H5 2.01 3.97 2.64; C6 2.23 2.03 1.65; O7 3.32 1.19 1.18; C8 1.37 1.36 2.73; H9 2.00 1.14 3.61; H10 0.64 2.12 3.03; N11 0.60 0.11 2.41; C12 -0.64 0.10 3.23; H13 -0.39 0.20 4.30; H14 -1.29 0.93 2.92; H15 -1.17 -0.85 3.07; C16 1.41 -1.08 2.79; H17 2.38 -1.04 2.29; H18 0.88 -1.99 2.49; H19 1.56 -1.09 3.89; Al(s) 0.45 0.17 -1.95; Al(s) -1.61 1.70 -0.59; Al(s) 1.45 -2.34 -0.74; Cu(s) 2.44 -0.12 -0.34; Al(s) 1.14 2.40 -0.05; Al(s) -1.94 -1.68 -0.06; Al(s) 4.35 1.68 -0.28"}, "run_times": ["a search for a fragment's poses with the learned potential PET-MAD (91 atoms): 1,029 s on 16 vCPUs (Intel Xeon).", "relaxations with a learned potential, and not DFT (91 atoms): 41 s on one shared H100.", "rev-vdW-DF2 relaxation of a slab, 6 runs (72 to 91 atoms): 53 to 246 s each on 16 vCPUs (AMD EPYC, Intel Xeon).", "rev-vdW-DF2 single point on a slab, with a search for lower electronic states, 4 runs (72 to 91 atoms): 18 to 459 s each on 16 vCPUs (AMD EPYC, Intel Xeon).", "r²SCAN+rVV10 single point on a slab, with a search for lower electronic states, 2 runs (72 to 91 atoms): 132 to 322 s each on 16 vCPUs (AMD EPYC, Intel Xeon).", "optB88-vdW single point on a slab, with a search for lower electronic states, 2 runs (72 to 91 atoms): 32 to 60 s each on 16 vCPUs (AMD EPYC, Intel Xeon).", "RPBE single point on a slab, with a search for lower electronic states, 2 runs (72 to 91 atoms): 27 to 36 s each on 16 vCPUs (AMD EPYC).", "rev-vdW-DF2 force constants of an adsorbate by finite differences in the DFT code, 4 runs (91 atoms): 437 to 1,061 s each on 16 vCPUs (AMD EPYC, Intel Xeon)."]}